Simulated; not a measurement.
{"property": "XPS core-level shifts at a defect", "host": "β-Ga₂O₃", "formula": "Ga2O3", "space_group": "C2/m", "defect": "Cd on a site of Ga", "symbol": "Cd_Ga(-1)", "charge": -1, "series": ["Core-level shifts of the host's atoms around a guest on a site of Ga in β-Ga₂O₃"], "method": "Every value is calculated by DFT, and not measured, in the plane-wave PAW program VASP 6.6.1. The cell has 170 sites, on a lattice from r²SCAN in our DFT code, with one mean-value k-point, a cutoff of 410 eV, a finer grid for the density than usual and the PAW files Cd, Ga_d_GW and O. The start is the lowest state of this charge in an earlier search of many sites, shapes and spins, in r²SCAN and HSE06. Its relaxation is in the meta-GGA r²SCAN, as a closed shell. That state's bonds, charges and core levels are used to choose at most three atoms, within 5.5 Å of the defect. On that structure, r²SCAN, the screened hybrid HSE06 and the GGA PBEsol give each one's binding energy as the difference of two total energies (ΔSCF), without and with a whole core hole. Its electron leaves the cell, the valence electrons relax, and the atoms and the other core electrons are held. The hole has no spin, and there is no spin–orbit coupling. Such an energy holds a constant of the PAW file, so only its shift is given, from a reference in the same supercell. Our own code aligns each cell with the perfect one by its far atoms' core levels, and takes out the potential of a charged defect's images, as Kumagai and Oba's point charges (Phys. Rev. B 89, 195205) in the crystal's calculated static permittivity. Bader charges are from critic2, with the smooth valence density summed in the whole density's basins, so they can differ from all-electron ones. The warm-ups start from neutral atoms' density, which in a charged cell draws a harmless warning from VASP's mixer (BRMIX).", "definitions": "A positive shift is to a higher binding energy. It's that between two peaks of one sample, with one Fermi level, in the limit of few defects. A defect that moves the Fermi level also moves all the peaks together, which isn't counted. A charged defect's own potential is counted, with no screening by free carriers or by a nearby defect of the other sign. The initial-state part is from the Kohn–Sham core level in the ground state, and the screening part is the rest, which is negative where the electrons screen the hole better than at the reference. The final state is the one that an SCF with a closed shell reached, and there are no satellites, widths or intensities. Few atoms lie beside a dilute defect, so a shift doesn't show that its peak could be seen. A small v is a vacancy.", "lab_check": "This method missed its lab check, whose mark was a mean miss of 25%. On 36 shifts of a host's atom with one or two known bonds changed, r²SCAN's mean miss was 0.63 eV, or 56% of the measured shifts' mean size (59% in HSE06 and 52% in PBEsol). Of the 34 that were measured at 0.3 eV or more, it gave 33 the right sign and 1 almost no shift, but it gave the smaller shift of Si–H in silicon the wrong sign. All are lines of O, C, Si, Ge or As, so no metal's line was checked, and none was measured at a lone defect in a bulk crystal. They are of the same bond at a surface, at an interface or in a film, where its strain, screening and charge differ. Our shift was too large in 13 of the 14 where our defect was charged (mostly O–H), and too small in 15 of the 22 where it was neutral. On 6 shifts between two forms of a guest, mostly in heavily doped or implanted samples, r²SCAN's mean miss was 2.55 eV (89%), with every sign right. Most of that miss is from two shifts in SiO₂ between forms of opposite charge, which it made about 2.5 times too large.", "known_error": "In our tests in r²SCAN, a cell about twice as large moved 35 shifts at 16 charged defects by a mean 0.02 eV (1.5% of their mean size) and at most 0.08, and 12 shifts at 6 neutral ones by a mean 0.04 eV (6%) and at most 0.15, at a deep defect in silicon. A cutoff of 600 eV with harder PAW files for the light elements moved 20 shifts by a mean 0.01 eV (0.7%). Like atoms' core levels in the perfect cells differ by up to 0.04 eV, and mostly by under 0.01, so a shift of under 0.1 eV means little. Searching 47 defects again, with three times the random moves, found a state that was over 0.1 eV lower at 5 of their 154 stable charges (3%), all in oxides.", "notes": ["Cd's own line isn't given, as this defect is the reference for Cd's other forms in this crystal."], "lines": [{"line": "O 1s", "atom": "O2", "which": "the O whose bonds the defect changes most, or one of several such, which is on or near a site of its own, 2.1 Å from the nearest part of the defect", "neighbours_in_r²SCAN": "2 Ga at 1.80 Å and 1 Cd at 2.14 Å", "Bader_charge_in_r²SCAN_e": -1.29, "against": "the line of O on the same kind of site in the perfect crystal", "shift_eV": {"r²SCAN": -0.95, "HSE06": -0.96, "PBEsol": -0.91}, "shift_from_the_mean_line_of_all_its_sites_eV": {"r²SCAN": -0.82, "HSE06": -0.83, "PBEsol": -0.8}, "agreement_between_methods": "The three methods agree on the sign. They span 0.05 eV, or 5% of their mean size.", "parts_in_r²SCAN_eV": {"initial_state": -0.94, "screening": -0.01}, "alignment_and_images_included_in_r²SCAN_eV": -0.3, "reference_sites_in_r²SCAN": [{"share": 0.33, "neighbours": "4 Ga at 1.87 to 2.08 Å", "Bader_charge_e": -1.31, "shift_from_the_mean_eV": 0.1}, {"is_this_atom's": true, "share": 0.33, "neighbours": "3 Ga at 1.84 to 1.94 Å", "Bader_charge_e": -1.3, "shift_from_the_mean_eV": 0.12}, {"share": 0.33, "neighbours": "3 Ga at 1.84 to 1.94 Å", "Bader_charge_e": -1.3, "shift_from_the_mean_eV": -0.22}]}, {"line": "Ga 2p", "atom": "Ga9", "which": "of the Ga at and around the defect, the one with the largest initial-state shift, which is on or near a site of its own, 3.1 Å from the nearest part of the defect", "neighbours_in_r²SCAN": "6 O at 1.90 to 2.08 Å", "Bader_charge_in_r²SCAN_e": 2.0, "against": "the line of Ga on the same kind of site in the perfect crystal", "shift_eV": {"r²SCAN": -0.51, "HSE06": -0.52, "PBEsol": -0.49}, "shift_from_the_mean_line_of_all_its_sites_eV": {"r²SCAN": -0.56, "HSE06": -0.57, "PBEsol": -0.56}, "agreement_between_methods": "The three methods agree on the sign. They span 0.03 eV, or 6% of their mean size.", "parts_in_r²SCAN_eV": {"initial_state": -0.51, "screening": 0.0}, "alignment_and_images_included_in_r²SCAN_eV": -0.29, "reference_sites_in_r²SCAN": [{"share": 0.5, "neighbours": "4 O at 1.84 to 1.87 Å", "Bader_charge_e": 1.91, "shift_from_the_mean_eV": 0.04}, {"is_this_atom's": true, "share": 0.5, "neighbours": "6 O at 1.94 to 2.08 Å", "Bader_charge_e": 2.0, "shift_from_the_mean_eV": -0.04}]}], "structure_in_r²SCAN": {"shape": "One Cd lies on a 6-fold site of Ga, with 6 O at 2.14 to 2.33 Å. The site of Ga that holds Cd is of kind 2 of 2, which has 6 O at 1.94 to 2.07 Å in the perfect crystal.", "largest_force_eV_per_Å": 0.03, "nearest_and_most_shifted_atoms": {"columns": "atom, x, y and z (Å from the defect's middle), Bader charge (e), and initial-state shift (eV; Ga 2p and O 1s) from its own site in the perfect crystal, or for one of the defect's own atoms from its reference", "rows": ["Cd1 0.000 0.000 0.000 +1.31 –", "O2 -2.126 0.000 -0.268 -1.29 -0.94", "O3 0.517 -1.784 -1.164 -1.28 -0.87", "O4 0.518 1.782 -1.169 -1.28 -0.86", "O5 2.062 -0.003 0.924 -1.30 -0.73", "O6 -0.128 1.698 1.581 -1.30 -0.70", "O7 -0.127 -1.701 1.586 -1.30 -0.71", "Ga8 0.011 3.079 0.116 +2.00 -0.50", "Ga9 0.010 -3.080 0.122 +2.00 -0.51", "Ga10 1.734 1.523 2.209 +2.00 -0.43", "Ga11 1.736 -1.526 2.215 +2.00 -0.44", "O12 -1.084 0.000 -3.054 -1.30 -0.10", "Ga13 -0.106 -1.562 -2.845 +1.90 -0.39", "Ga14 -0.106 1.561 -2.850 +1.90 -0.39", "Ga15 3.255 -0.001 -0.481 +1.90 -0.35", "Ga16 -2.981 1.555 -0.536 +1.91 -0.46"]}, "primitive_cell_Å": ["0.0000 3.0398 0.0000", "-1.3888 0.0000 5.6410", "6.1283 -1.5199 0.0022"], "supercell_matrix": [[-2, -2, -1], [-4, 1, 0], [1, -1, -2]], "nearest_image_Å": 12.6}, "run_times": ["r²SCAN relaxation in VASP, with core levels and a triplet's single point (170 atoms): 1,967 s on 16 vCPUs (AMD EPYC).", "r²SCAN relaxation of the perfect cell in VASP, with core levels (170 atoms): 1,010 s on 16 vCPUs (AMD EPYC).", "r²SCAN single point in VASP, and its Bader charges in critic2, 2 runs (170 atoms): 461 to 614 s each on 16 vCPUs (AMD EPYC).", "r²SCAN single points without a core hole and with each, in VASP, from a semilocal warm-up, 3 runs (170 atoms): 1,056 to 2,180 s each on 16 vCPUs (AMD EPYC).", "HSE06 single point without a core hole, in VASP, from a semilocal warm-up, 2 runs (170 atoms): 2,408 to 2,908 s each on 16 vCPUs (AMD EPYC, Intel Xeon).", "HSE06 single point with a core hole, in VASP, from a semilocal warm-up, 7 runs (170 atoms): 2,048 to 3,049 s each on 16 vCPUs (AMD EPYC, Intel Xeon).", "PBEsol single points without a core hole and with each, in VASP, from a semilocal warm-up, 3 runs (170 atoms): 679 to 1,046 s each on 16 vCPUs (AMD EPYC).", "PBEsol single point without a core hole, in VASP, from a semilocal warm-up (170 atoms): 371 s on 16 vCPUs (AMD EPYC)."]}